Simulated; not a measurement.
{"material": "amorphous Zn₃₈Ga₃₅In₂₇ oxide", "nominal_atomic_percent": {"Ga": 15.15, "In": 11.69, "O": 56.71, "Zn": 16.45}, "how_its_cells_were_made": "The learned potential PET-MAD-S 1.6 cooled 6 melts of about 97 atoms (starting temperature 3100 to 3700 K) at 67 to 80 K/ps, with its pressure corrected to DFT's, to 45% of their starting temperature, and then to 300 K in a few ps. VASP, in r²SCAN+rVV10 without spin, then relaxed each glass's atoms and volume at 0 K. Springs kept the hot anions from pairing. So fast a quench leaves more disorder than a real glass has, and the composition may really crystallise or unmix.", "cell": "Number 4 of 6. One cell's values scatter about the glass's.", "atoms_in_the_cell": {"Ga": 15, "In": 11, "O": 55, "Zn": 16}, "structure": {"method": "A learned potential's quench, last relaxed in r²SCAN+rVV10 by our DFT code.", "cubic_cell_side_angstrom": 10.702, "positions_angstrom": {"Ga": [[3.55, 10.49, 10.42], [8.87, 1.8, 3.6], [1.46, 4.79, 0.34], [5.36, 9.95, 3.56], [4.88, 10.14, 6.84], [3.67, 7.19, 7.76], [7.73, 0.87, 6.32], [9.0, 4.17, 6.15], [4.23, 2.94, 9.84], [9.74, 1.82, 8.25], [9.19, 2.38, 0.33], [2.12, 1.04, 7.92], [7.84, 10.58, 1.31], [8.2, 5.29, 0.87], [6.58, 4.04, 4.19]], "In": [[5.0, 5.17, 1.03], [1.7, 6.92, 2.87], [10.0, 7.8, 1.04], [6.64, 0.54, 9.13], [5.94, 5.39, 7.14], [9.77, 5.64, 8.68], [10.01, 9.6, 4.02], [4.26, 2.64, 6.67], [4.68, 6.67, 3.93], [5.95, 8.15, 9.91], [1.7, 5.09, 5.53]], "O": [[4.17, 8.88, 0.15], [2.11, 10.39, 9.19], [10.02, 3.01, 4.42], [4.69, 1.08, 9.84], [6.34, 6.82, 0.72], [2.89, 2.68, 8.49], [3.54, 9.69, 3.76], [0.67, 0.55, 3.87], [4.52, 2.92, 1.09], [6.09, 1.21, 7.12], [8.82, 7.97, 4.99], [8.56, 0.23, 8.01], [5.99, 8.2, 3.42], [0.71, 4.6, 9.4], [6.01, 10.01, 5.35], [3.6, 6.57, 1.94], [5.56, 3.88, 5.7], [0.52, 1.44, 7.18], [1.54, 3.69, 1.8], [5.68, 6.89, 5.77], [8.68, 9.15, 2.21], [5.6, 5.04, 3.05], [1.08, 6.53, 0.87], [5.19, 6.65, 8.66], [5.39, 3.62, 8.52], [0.72, 8.72, 2.5], [10.56, 9.23, 10.36], [6.8, 4.21, 0.36], [7.17, 2.56, 3.32], [3.2, 5.51, 7.04], [10.05, 7.82, 8.17], [3.46, 0.7, 6.67], [0.68, 8.74, 5.42], [3.6, 8.74, 6.83], [3.3, 4.68, 10.36], [8.02, 4.97, 4.84], [7.96, 5.1, 7.64], [10.44, 1.44, 10.01], [0.38, 5.61, 3.86], [2.43, 0.51, 1.12], [8.57, 0.37, 4.76], [6.15, 0.15, 2.18], [9.45, 3.94, 1.29], [8.72, 6.45, 2.25], [7.56, 9.53, 10.38], [8.97, 3.25, 9.29], [8.96, 6.48, 10.36], [8.68, 2.47, 6.72], [2.4, 3.15, 5.48], [9.22, 1.13, 1.9], [10.49, 5.3, 6.6], [2.37, 7.25, 9.08], [5.81, 9.51, 8.32], [7.45, 1.48, 0.15], [2.75, 6.78, 4.66]], "Zn": [[9.21, 6.26, 4.08], [1.06, 8.59, 8.92], [9.05, 9.3, 9.05], [2.55, 8.84, 5.25], [2.78, 2.33, 1.63], [1.99, 10.32, 2.86], [10.21, 7.59, 6.32], [6.23, 2.15, 1.62], [0.87, 1.89, 5.23], [10.63, 3.97, 2.85], [2.98, 7.34, 0.22], [0.75, 0.14, 0.15], [7.25, 7.77, 2.12], [2.37, 4.67, 8.5], [6.95, 8.23, 5.28], [7.19, 3.77, 9.13]]}}, "density": {"method": "The volume that VASP's r²SCAN+rVV10 gave after the learned potential's quench.", "known_error": "It was 4% from the measured density (root mean square) in 45 oxide glasses and dense films.", "g_per_cm3": 5.74}, "thermal_conductivity": {"method": "Calculated by the harmonic theory of Allen and Feldman, in r²SCAN+rVV10 without spin, by our plane-wave PAW DFT code. That relaxed the cell's atoms again at its volume, to 0.003 eV/Å, and found its force constants by perturbation theory, at 500 eV and Γ. They were interpolated to 4×4×4 wavevectors, with the long-ranged forces of the Born charges. A mode's diffusivity sums its couplings to the others by the heat flux, and we gave that sum's delta function a Gaussian's standard deviation of 1 meV, which is four spacings of the lower half of the modes. The modes have Bose–Einstein statistics, and the structure is frozen at every temperature. Anharmonicity, the long free paths of sound waves, any electrons' heat and a film's interfaces are left out.", "known_error": "It usually reads low, and it failed its check on films. For about 55 bulk oxide glasses at room temperature, it gave a median 0.8 of the measured value, and 0.65 to 1.1 for eight in ten. About a quarter of those were measured as diffusivities, which we multiplied by our own heat capacities. For 19 oxide and nitride films the median was 0.8 too, but that range was 0.5 to 1.6, and it predicted the changes between one laboratory's films no better than assuming none. In–Zn and In–Ga–Zn oxides read 0.45 to 0.75, and no oxide of Hf or Zr could be checked. Other temperatures are nearly unchecked, and the cold values can be much lower still, as Si₃N₄'s was at 100 K.", "at_300_k_w_per_m_k": 0.75, "along_x_y_and_z_at_300_k_w_per_m_k": [0.752, 0.717, 0.782], "by_temperature_w_per_m_k": {"100 K": 0.442, "150 K": 0.571, "200 K": 0.655, "250 K": 0.711, "300 K": 0.75, "400 K": 0.797, "500 K": 0.822, "600 K": 0.837}}, "dielectric_response": {"method": "Perturbation theory in r²SCAN+rVV10 by our DFT code, on a shifted 2×2×2 mesh, with the ions' part from the harmonic modes at Γ. One soft mode can dominate that part in a cell.", "known_error": "These weren't themselves checked against measurements. In 356 oxide cells both constants were a median 2% above those of a method in VASP, whose static constant erred by about 25% against measured oxides. That one was 1.6 to 1.8 times too high for five of nine films with much La or Zr, and only 0.4 to 0.6 of the four highest measured constants, those of Nb₂O₅, SrTa₂O₆, LaLuO₃ and a bismuth borate.", "electronic_dielectric_constant": 4.0, "static_dielectric_constant": 12.9, "mean_born_charges_e": {"Ga": 2.91, "In": 3.2, "O": -2.04, "Zn": 2.08}}, "run_times": ["r²SCAN+rVV10 relaxation, perturbation theory with a field and Allen–Feldman sums in our DFT code (97 atoms): 601 s on 16 vCPUs (AMD EPYC)."]}